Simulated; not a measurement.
{"formula": "CsSb(AsO4)2", "space_group": "P-3", "property": "orbital make-up of the electronic states", "method": {"name": "r²SCAN, with Löwdin's projections of the states", "program": "our DFT code", "known_error": "In our tests on 61 crystals, our DFT code and VASP agreed within 0.05 eV on a centre and 1 point on a share nine times in ten, but another choice of orbitals often changes a share by 10 to 60% of itself, and typically moves a centre by 0.1 eV, or by 0.3 for an early metal's d and 0.7 for a metal's p."}, "notes": ["Our DFT code projects the states on free atoms' orbitals, made orthogonal by Löwdin's method, and our own script averages over energy, so counts and shares are approximate.", "A shell's centre is the mean energy of the middle 80% of its filled states, over all its element's atoms, and its marks are the means around their 10% and 90% points. Its count includes its share of the bonds, so a formally empty shell has one too.", "What a shell has below the lowest energy that is counted, as in the 2s bands of N, O and F, is left out, so its count can be short.", "Energies are from the valence-band top, and states are counted down to −12 eV, or −17 for Cs 5p, Sb 5s and As 4s. A shell may have gaps between its marks, so its centre is a mean and needn't be a level. Weight in a distant band can pull a mark far out, and the centre too.", "The shares of the highest filled and the lowest empty state are means over any states that are degenerate with them. Those within 0.3 eV can differ, since a flatter band nearby can outweigh that state.", "The rest of the states lies in shells that aren't named, such as most elements' outer s, or in no orbital, as between the atoms. Most metals' empty p shells aren't projected on, so their neighbours' counts and shares take in part of that weight.", "The empty d shell of Cs isn't projected on, so the other atoms' shares take in part of that weight.", "These states are calculated without spin–orbit coupling, which would split Cs 5p and Sb 5p.", "The remaining notes are on the crystal's structure and ground state.", "The gap in r²SCAN is typically 20 to 30% too narrow, by our tests."], "structure": {"cell": {"a": 4.992, "c": 9.472}, "sites": [["Cs", "1a", 0, 0, 0], ["Sb", "1b", 0, 0, 0.5], ["As", "2d", "1/3", "2/3", 0.3108], ["O", "2d", "1/3", "2/3", 0.139], ["O", "6g", 0.0304, 0.3322, 0.3766]], "relaxed_in": "r²SCAN", "starting_structure": "a calculated one, made by putting other elements into a structure from the Materials Project or the Crystallography Open Database and relaxing it with the learned potential PET-OMat"}, "values": {"filled_shells": {"Cs 5p": {"electrons_per_atom": 6.0, "centre_eV": -5.08, "lower_mark_eV": -5.2, "upper_mark_eV": -4.4}, "Sb 5s": {"electrons_per_atom": 0.7, "centre_eV": -9.11, "lower_mark_eV": -10.7, "upper_mark_eV": -4.2}, "Sb 5p": {"electrons_per_atom": 1.1, "centre_eV": -5.79, "lower_mark_eV": -8.7, "upper_mark_eV": -2.6}, "As 4s": {"electrons_per_atom": 0.5, "centre_eV": -8.45, "lower_mark_eV": -10.3, "upper_mark_eV": -4.5}, "As 4p": {"electrons_per_atom": 1.2, "centre_eV": -4.53, "lower_mark_eV": -7.4, "upper_mark_eV": -1.6}, "O 2p": {"electrons_per_atom": 5.0, "centre_eV": -2.26, "lower_mark_eV": -6.6, "upper_mark_eV": -0.2}}, "shares_within_0.3_eV_of_the_valence_band_top_percent": {"O 2p": 94, "As 4p": 2, "the rest": 4}, "shares_within_0.3_eV_of_the_conduction_band_bottom_percent": {"O 2p": 35, "Sb 5s": 26, "As 4s": 15, "As 4p": 1, "the rest": 23}, "shares_of_the_highest_filled_state_percent": {"O 2p": 96, "As 4p": 1, "the rest": 3}, "shares_of_the_lowest_empty_state_percent": {"O 2p": 31, "Sb 5s": 24, "As 4s": 14, "As 4p": 1, "the rest": 30}}, "ground_state": {"method": "r²SCAN", "program": "our DFT code", "energy_above_hull_meV_per_atom": 0, "magnetic_order": "none"}, "notes_on_the_results": {"notes": ["The highest energy at which Cs 5p holds most of the states is −4.92 eV, with no empty range between that and the next filled states."]}, "run_times": {"this_property": ["Our DFT code, r²SCAN single point with density of states (12 atoms, 108 k-points, 1,014-point k-mesh for the density of states): 18 s on 16 vCPUs (Intel Xeon)."]}}